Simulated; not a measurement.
{"formula": "Na2Y2O(BO3)2", "space_group": "P2_1/c", "property": "relaxed structure and formation energy", "method": {"name": "r²SCAN", "program": "dft", "known_error": "On oxides and halides in our tests, it missed measured formation enthalpies by 0.07 eV per atom and volumes by 1% on average. Its competing phases and elements may have used any of our builds. Put on one zero, their energies agreed within 0.13 meV per atom in nine of ten, but about one magnetic run in fifty ended in another state."}, "notes": ["The hull is built from a list of measured and predicted phases of these elements, in the same method. Most of those were relaxed by a learned potential and then loosely by DFT, which in a few left the potential's cell as it was.", "In our tests the cohesive energies of 22 transition metals missed by 0.4 eV per atom on average, and a compound carries its elements' errors in proportion.", "A label such as Na1 counts that element's sites, in the structure's order.", "The formation energy is relative to bcc Na, hcp Y (ferromagnetic in r²SCAN, unlike the real metal; the moments lower that metal by about 40 meV per Y atom), α-rhombohedral B and O₂ molecules.", "Our list of phases has no other structure of this formula, so none was compared.", "The gap in r²SCAN is typically 20 to 30% too narrow, by our tests."], "structure": {"cell": {"a": 10.571, "b": 6.221, "c": 10.218, "beta": 117.8}, "sites": [["Na", "4e", 0.0237, 0.0581, 0.261], ["Na", "4e", 0.1101, 0.7318, 0.0484], ["Y", "4e", 0.3161, 0.0811, 0.9128], ["Y", "4e", 0.484, 0.5403, 0.1822], ["B", "4e", 0.1837, 0.2477, 0.5805], ["B", "4e", 0.2914, 0.6522, 0.851], ["O", "4e", 0.1019, 0.1648, 0.9438], ["O", "4e", 0.1301, 0.1468, 0.6629], ["O", "4e", 0.1832, 0.7549, 0.3659], ["O", "4e", 0.3325, 0.2373, 0.1338], ["O", "4e", 0.3492, 0.7422, 0.2709], ["O", "4e", 0.3508, 0.0431, 0.4135], ["O", "4e", 0.4737, 0.6243, 0.5969]], "relaxed_in": "r²SCAN", "before_relaxation": {"source": "a measured one from the Crystallography Open Database", "space_group": "P2_1/c", "cell": {"a": 10.599, "b": 6.231, "c": 10.225, "beta": 117.76}, "sites": [["Na", "4e", 0.0255, 0.0604, 0.2653], ["Na", "4e", 0.109, 0.749, 0.0433], ["Y", "4e", 0.3168, 0.0821, 0.9126], ["Y", "4e", 0.4835, 0.5399, 0.1814], ["B", "4e", 0.1721, 0.2471, 0.5743], ["B", "4e", 0.2831, 0.6289, 0.8401], ["O", "4e", 0.1032, 0.1542, 0.9449], ["O", "4e", 0.1355, 0.1561, 0.6662], ["O", "4e", 0.1866, 0.7484, 0.3673], ["O", "4e", 0.3307, 0.2442, 0.1335], ["O", "4e", 0.3512, 0.7406, 0.2795], ["O", "4e", 0.352, 0.0508, 0.4132], ["O", "4e", 0.4749, 0.6249, 0.605]]}}, "values": {"formation_energy_eV_per_atom": -3.028, "energy_above_hull_meV_per_atom": 0, "cohesive_energy_eV_per_atom": 6.31, "band_gap_eV": 5.12, "gap_is_direct": false, "least_direct_gap_eV": 5.14, "density_g_per_cm3": 3.99, "volume_Å3_per_atom": 11.43, "magnetic_order": "none", "dimensions_of_bonding": 3, "is_polar": false, "nearest_neighbours_Å": {"B–O": 1.35, "Y–O": 2.24, "Na–O": 2.31}, "neighbours": {"Na1": "6 O at 2.31 to 2.59 Å [NaO₆ octahedron, uneven bonds, angles 75 to 113°; 1 more O at 3.06 Å]", "Na2": "7 O at 2.33 to 2.97 Å", "Y1": "8 O at 2.24 to 2.60 Å [1 more O at 3.14 Å]", "Y2": "8 O at 2.24 to 2.49 Å", "B1 and B2": "3 O at 1.35 to 1.41 Å", "O1 and O3": "1 B at 1.35 to 1.37 Å, 4 Na (3 at 2.31 to 2.42 and 1 at 2.88 to 2.97 Å) and 1 Y at 2.44 to 2.48 Å", "O2": "1 B at 1.37 Å, 1 Y at 2.42 Å and 4 Na (1 at 2.46, 1 at 2.51 and 2 at 2.59 Å)", "O4 and O6": "1 B at 1.38 to 1.41 Å and 3 Y at 2.32 to 2.49 Å", "O5": "1 B at 1.39 Å, 3 Y (1 at 2.37, 1 at 2.45 and 1 at 2.60 Å) and 1 Na at 2.49 Å", "O7": "4 Y (2 at 2.24, 1 at 2.29 and 1 at 2.32 Å)"}, "shortest_distances_of_other_pairs_Å": {"Y–B": 2.73, "Na–B": 2.75, "Na–Na": 3.09, "Na–Y": 3.3, "Y–Y": 3.36}, "lowest_mixture_of_other_formulas": [{"formula": "Na3Y(BO3)2", "space_group": "P2_1/c", "share_of_atoms": 0.615, "formation_energy_eV_per_atom": -2.695, "structure_is_from": "the Materials Project"}, {"formula": "YBO3", "space_group": "Cmcm", "share_of_atoms": 0.256, "formation_energy_eV_per_atom": -3.377, "structure_is_from": "the Materials Project"}, {"formula": "Y2O3", "space_group": "Ia-3", "share_of_atoms": 0.128, "formation_energy_eV_per_atom": -3.871, "structure_is_from": "the Materials Project"}], "energy_above_that_mixture_meV_per_atom": -8}, "measured": ["Measured at an unlisted temperature: a = 10.599 Å, b = 6.231 Å, c = 10.225 Å and β = 117.76° (Zhang and Li, Journal of Alloys and Compounds, 2003; COD 1510770). The relaxed volume is 0.5% smaller. In the measured cell, the relaxed fractional coordinates put every atom within 0.18 Å of its measured place. One Na atom's nearest B in the measured crystal lies at 2.74 Å, and in the relaxed one those two lie 2.85 Å apart. Either the calculation or the measurement may be at fault, since published coordinates are often much less sure than the cell.", "Measured: volume 11.49 Å³/atom (diffraction)."], "notes_on_the_results": {"notes": ["DFT reaches this structure both by itself and after a learned potential has taken the relaxation's first steps. No distortion of lower symmetry was looked for, except any that an order of spins or orbitals brings, so the crystal may be unstable against one.", "Through its 6 O, Na1 shares faces with 4 Na and 1 Y, edges with 2 Na and 1 Y, and corners with 2 Na (Na–O–Na 149 to 155°), 1 Y and 6 B. Through its 7 O, Na2 shares faces with 2 Na and 1 Y, edges with 4 Na, 1 Y and 2 B, and corners with 4 Na, 4 Y and 3 B. Through its 8 O, Y1 shares faces with 2 Na, edges with 2 Na, 5 Y and 2 B, and corners with 3 Na, 2 Y and 2 B. Through its 8 O, Y2 shares faces with 2 Y, edges with 5 Y and 1 B, and corners with 2 Na, 2 Y and 4 B. Through its 3 O, B1 shares edges with 1 Na and 1 Y, and corners with 6 Na and 3 Y. Through its 3 O, B2 shares edges with 1 Na and 2 Y, and corners with 3 Na and 3 Y.", "The relaxed crystal is itself among the listed phases, one from the Materials Project, and the Materials Project or the COD lists a sample in its space group.", "No moments survive from a start with parallel spins.", "The band gap is indirect, from a point near k = (0.36, 0.42, −0.47) to Γ. The least direct gap lies at Γ. Here k is in the reciprocal axes of the conventional cell."]}, "run_times": {"relaxation_and_ground_state": ["The learned potential PET-MAD, first guess at the structure, which DFT may not use (52 atoms): 21 s on 4 vCPUs (AMD EPYC).", "r²SCAN single point, 3 runs (52 atoms): from 19 s (24 k-points, spin-polarised) to 22 s (72 k-points) on 16 vCPUs (AMD EPYC), summing to 61 s.", "r²SCAN relaxation, 2 runs (52 atoms): 19 s (24 k-points, 5 steps) and 19 s (12 k-points, 6 steps) on 16 vCPUs (AMD EPYC).", "r²SCAN single point with band energies, 2 runs (52 atoms, 24 k-points): 18 s (bands at 20 k-points) and 29 s (bands at 54 k-points) on 16 vCPUs (AMD EPYC).", "Together these used 40 vCPU-minutes."]}}